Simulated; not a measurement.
{"formula": "BaPt3Cu2", "space_group": "P6/mmm", "property": "relaxed structure and formation energy", "method": {"name": "r²SCAN", "program": "our DFT code", "known_error": "On alloys and other crystals with few anions or none in our tests, it missed measured formation enthalpies by 0.05 eV per atom and volumes by 1.5% on average. Its competing phases and elements may have used any of our builds. Put on one zero, their energies agreed within 0.13 meV per atom in nine of ten, but about one magnetic run in fifty ended in another state."}, "notes": ["A learned potential took the relaxation's first steps, and DFT finished it. No distortion of lower symmetry was looked for, except any that an order of spins or orbitals brings, so the crystal may be unstable against one.", "The values with spin–orbit coupling rest on a further run, with no atom moved. All the others leave it out. In our tests on six compounds, our DFT code and VASP differed by 0.01 eV per atom on average in the coupling's effect on the formation energy.", "The hull is built from a list of measured and predicted phases of these elements, in the same method. Most of those were relaxed by a learned potential and then loosely by DFT, which in a few left the potential's cell as it was.", "In our tests the cohesive energies of 22 transition metals missed by 0.4 eV per atom on average, and a compound carries its elements' errors in proportion.", "The states at the Fermi level are averaged over about 0.1 eV.", "The formation energy is relative to bcc Ba, fcc Pt and fcc Cu.", "Our list of phases has no other structure of this formula, so none was compared."], "structure": {"cell": {"a": 5.518, "c": 4.102}, "sites": [["Ba", "1a", 0, 0, 0], ["Pt", "3g", 0.5, 0, 0.5], ["Cu", "2c", "1/3", "2/3", 0]], "relaxed_in": "r²SCAN", "before_relaxation": {"source": "a calculated one from the Alexandria database", "space_group": "P6/mmm", "cell": {"a": 5.573, "c": 4.156}, "sites": [["Ba", "1a", 0, 0, 0], ["Pt", "3g", 0.5, 0, 0.5], ["Cu", "2c", "1/3", "2/3", 0]]}}, "values": {"formation_energy_eV_per_atom": -0.564, "energy_above_hull_meV_per_atom": 0, "cohesive_energy_eV_per_atom": 5.04, "band_gap_eV": 0.0, "states_at_fermi_level_per_eV_per_atom": 0.4, "unenhanced_sommerfeld_coefficient_mJ_per_K2_per_mol_of_atoms": 0.94, "density_g_per_cm3": 13.04, "volume_Å3_per_atom": 18.03, "magnetic_order": "none", "formation_energy_with_spin_orbit_eV_per_atom": -0.539, "band_gap_with_spin_orbit_eV": 0.0, "states_at_fermi_level_with_spin_orbit_per_eV_per_atom": 0.43, "dimensions_of_bonding": 3, "is_polar": false, "nearest_neighbours_Å": {"Pt–Cu": 2.6, "Ba–Cu": 3.19}, "neighbours": {"Ba": "6 Cu at 3.19 Å, 12 Pt at 3.44 Å and 2 Ba at 4.10 Å", "Pt": "4 Cu at 2.60 Å, 4 Pt at 2.76 Å and 4 Ba at 3.44 Å [icosahedron]", "Cu": "6 Pt at 2.60 Å, 3 Ba at 3.19 Å and 3 Cu at 3.19 Å"}, "lowest_mixture_of_other_formulas": [{"formula": "Ba3Pt7Cu2", "space_group": "R-3m", "share_of_atoms": 0.615, "formation_energy_eV_per_atom": -0.705, "structure_is_from": "Alexandria"}, {"formula": "PtCu3", "space_group": "Pm-3m", "share_of_atoms": 0.308, "formation_energy_eV_per_atom": -0.158, "structure_is_from": "the Materials Project"}, {"formula": "BaPt5", "space_group": "P6/mmm", "share_of_atoms": 0.077, "formation_energy_eV_per_atom": -0.566, "structure_is_from": "the Materials Project"}], "energy_above_that_mixture_meV_per_atom": -38}, "notes_on_the_results": {"notes": ["The relaxed crystal is itself among the listed phases, one from Alexandria.", "No lower state came from starting with parallel spins."]}, "run_times": {"relaxation_and_ground_state": ["The learned potential PET-MAD, first guess at the structure, which DFT may not use (6 atoms): 9 s on 4 vCPUs (Intel Xeon).", "Our DFT code, r²SCAN single point, 5 runs (6 atoms): from 6 s (441 k-points, light settings) to 12 s (972 k-points) on 4 vCPUs (AMD EPYC), summing to 47 s.", "Our DFT code, r²SCAN relaxation (6 atoms, 441 k-points, 5 steps): 11 s on 4 vCPUs (AMD EPYC).", "Our DFT code, r²SCAN single point with band energies (6 atoms, 490 k-points, bands at 171 k-points): 13 s on 4 vCPUs (AMD EPYC).", "Our DFT code, r²SCAN single point with density of states (6 atoms, 189 k-points, 1,512-point k-mesh for the density of states): 11 s on 4 vCPUs (AMD EPYC).", "Our DFT code, r²SCAN+SOC single point with density of states (6 atoms, 189 k-points, 1,512-point k-mesh for the density of states): 17 s on 16 vCPUs (AMD EPYC).", "Together these used 11 vCPU-minutes."]}}